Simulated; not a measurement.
{"formula": "C14H11EuN2O11", "space_group": "P-1", "property": "Bader charges", "method": {"name": "r²SCAN+rVV10, with Bader's analysis of the density", "program": "our DFT code", "known_error": "In our tests on over 100 crystals, our DFT code's and VASP's mean charges of an element differed by 0.01 e in the median, and by about 0.3 e at most, in perchlorates, where our DFT code's match a calculation with all the electrons."}, "notes": ["Sites are numbered by element in the order of the structure's list, and are given only where an element's atoms differ by 0.05 e or more.", "A Bader charge is not an oxidation state: in a salt it's usually smaller, and in an alloy it also counts how the atoms share the space.", "Our own script averages the atoms' charges, and gives any maximum of the density on a bond between two like atoms of a non-metal or metalloid to those atoms.", "The remaining notes are on the crystal's structure and ground state.", "r²SCAN puts Eu's filled 4f levels too high, which narrows the gap of a compound of divalent Eu or closes it, and its volume can be 5% too small. It also binds trivalent Eu too weakly, by about 0.6 eV for each Eu atom beyond its usual error, in our test against measurement.", "Beside the open 4f shell of trivalent Ce, Eu or Yb, the gap in r²SCAN+rVV10 usually opens at the 4f levels, and was 4 to 8 times too narrow in our tests on five oxides.", "r²SCAN+rVV10 can choose the wrong magnetic order, or give one to a crystal that really has none."], "caution": "The crystal's structure or ground state is in some doubt; see the notes after the results.", "values": {"mean_charges_e": {"N": -1.31, "H": 0.45, "Eu": 2.22, "C": 0.66, "O": -1.26}, "charges_of_unlike_sites_e": {"H1": 0.64, "H2": 0.64, "H3": 0.11, "H4": 0.63, "H5": 0.67, "H6": 0.64, "H7": 0.65, "H8": 0.65, "H9": 0.11, "H10": 0.1, "H11": 0.12, "C1": 1.77, "C2": 0.58, "C3": 0.6, "C4": 0.0, "C5": 1.72, "C6": 0.02, "C7": -0.02, "C8": 0.55, "C9": 1.76, "C10": 0.56, "C11": 0.0, "C12": 1.76, "C13": -0.01, "C14": -0.01}, "mean_basin_volumes_Å3": {"N": 12.7, "H": 3.2, "Eu": 14.6, "C": 8.4, "O": 16.0}}, "structure": {"cell": {"a": 8.987, "b": 9.254, "c": 9.188, "alpha": 85.96, "beta": 90.05, "gamma": 85.15}, "sites": [["N", "2i", 0.1243, 0.1658, 0.1656], ["N", "2i", 0.135, 0.8787, 0.724], ["H", "2i", 0.0153, 0.6636, 0.526], ["H", "2i", 0.132, 0.4026, 0.4152], ["H", "2i", 0.3031, 0.245, 0.6788], ["H", "2i", 0.3225, 0.6727, 0.0614], ["H", "2i", 0.3231, 0.5865, 0.3315], ["H", "2i", 0.3142, 0.5068, 0.5381], ["H", "2i", 0.4016, 0.3865, 0.4449], ["H", "2i", 0.4185, 0.6471, 0.9263], ["H", "2i", 0.4368, 0.024, 0.5828], ["H", "2i", 0.461, 0.883, 0.1829], ["H", "2i", 0.4926, 0.1433, 0.1002], ["Eu", "2i", 0.0903, 0.6283, 0.8489], ["C", "2i", 0.0535, 0.2663, 0.8261], ["C", "2i", 0.0532, 0.9991, 0.7588], ["C", "2i", 0.1044, 0.0275, 0.2071], ["C", "2i", 0.1172, 0.1332, 0.7549], ["C", "2i", 0.2227, 0.7788, 0.3028], ["C", "2i", 0.2282, 0.9236, 0.2226], ["C", "2i", 0.2557, 0.141, 0.6884], ["C", "2i", 0.26, 0.2062, 0.1332], ["C", "2i", 0.2715, 0.3666, 0.0988], ["C", "2i", 0.2699, 0.8868, 0.6656], ["C", "2i", 0.3309, 0.0184, 0.6372], ["C", "2i", 0.3517, 0.7449, 0.6298], ["C", "2i", 0.3669, 0.9642, 0.1768], ["C", "2i", 0.3848, 0.1074, 0.1315], ["O", "2i", 0.0363, 0.3695, 0.3866], ["O", "2i", 0.0429, 0.7493, 0.0766], ["O", "2i", 0.1081, 0.3833, 0.7859], ["O", "2i", 0.1365, 0.7595, 0.4035], ["O", "2i", 0.1473, 0.4444, 0.0741], ["O", "2i", 0.2937, 0.6294, 0.6757], ["O", "2i", 0.3143, 0.4605, 0.4446], ["O", "2i", 0.3246, 0.6796, 0.2625], ["O", "2i", 0.3235, 0.6961, 0.9565], ["O", "2i", 0.3955, 0.4141, 0.0976], ["O", "2i", 0.4682, 0.7505, 0.5571]], "relaxed_in": "r²SCAN+rVV10", "starting_structure": "a measured one from the Crystallography Open Database"}, "ground_state": {"method": "r²SCAN+rVV10", "program": "our DFT code", "energy_above_hull_meV_per_atom": 160, "magnetic_order": "ferromagnetic", "kind_of_order_is_decided_in_this_method": false}, "notes_on_the_results": {"notes": ["The basins leave out 3% of the cell, where the density is under 0.001 electrons per bohr³.", "The remaining notes are on the crystal's structure and ground state.", "The crystal's relaxation moved far from the starting structure.", "Its volume ends 6% smaller than in the measured structure from which it began. The calculation leaves out thermal and zero-point expansion.", "Its Eu has a moment of about 6 μB, which marks it as trivalent, or nearly so. The real trivalent ion has no moment in its ground state, since its orbital moment, which is left out here, cancels its spin. r²SCAN+rVV10 also puts its one empty majority-spin 4f level at or just above the Fermi level, which closes any real gap or makes it far too narrow.", "The magnetic order is undecided, since the lowest states are too close to rank with confidence."]}, "run_times": {"this_property": ["Our DFT code, r²SCAN+rVV10 single point with Bader charges (78 atoms, 64 k-points, spin-polarised): 9.8 min on 16 vCPUs (AMD EPYC)."]}}